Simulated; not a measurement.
{"formula": "Y12Co6Sn", "space_group": "Im-3", "property": "magnetic ground state among collinear orders", "method": {"name": "r²SCAN", "program": "dft", "known_error": "On metals of V to Ni other than oxides and halides in our tests, it told rightly whether a magnet has a net moment or is an antiferromagnet in 82 of 96, made strong magnets' net moments 14% too large on average, and gave moments to 13 of 22 that have no magnetic order. Its competing phases and elements may have used any of our builds. Put on one zero, their energies agreed within 0.13 meV per atom in nine of ten, but about one magnetic run in fifty ended in another state."}, "notes": ["The moments are spins alone, and a site's is that within a sphere whose radius is about 0.4 of its atom's shortest bond.", "The values with spin–orbit coupling rest on a further run, with no atom moved and the spins started along c. All the others leave it out.", "The polarisation is averaged over about 0.1 eV.", "Moments that are too large can reverse the polarisation's sign, as they do in iron.", "r²SCAN puts the magnetic metals Cr, Fe and Co too low in energy beside many of their compounds, so one that has been made can seem unstable, most of all where that element is among its competing phases.", "In our tests r²SCAN made most magnetic metals' net moments too large, a few by over half. A weak moment can be several times too large, and even a large one may not be real."], "caution": "Some of these results are doubtful; see the notes after them.", "values": {"magnetic_order": "ferrimagnetic", "kind_of_order_is_decided_in_this_method": true, "net_moment_μB_per_formula_unit": 0.56, "magnetisation_T": 0.014, "site_moments_μB": {"Y": -0.13, "Co": 0.97}, "spin_polarisation_at_fermi_level_percent": 3, "with_spin_orbit": {"sizes_of_spin_moments_μB": {"Co": 0.97}, "net_spin_moment_μB_per_formula_unit": 0.55}, "without_it_on_the_same_k_points": {"sizes_of_spin_moments_μB": {"Co": 0.97}, "net_spin_moment_μB_per_formula_unit": 0.55}, "list_of_orders": [{"order": "parallel spins on Co", "energy_meV_per_magnetic_atom": 0}, {"order": "spins opposed in 1/3 of the Co–Co pairs at 3.94 Å", "energy_meV_per_magnetic_atom": 13.3}, {"order": "spins opposed in all of the Co–Co pairs at 3.94 Å", "energy_meV_per_magnetic_atom": 27}, {"order": "no moments", "energy_meV_per_magnetic_atom": 41}]}, "structure": {"cell": {"a": 9.727}, "sites": [["Y", "24g", 0, 0.1931, 0.3024], ["Co", "12e", 0.1108, 0, 0.5], ["Sn", "2a", 0, 0, 0]], "relaxed_in": "r²SCAN", "starting_structure": "a calculated one from the Alexandria database"}, "ground_state": {"method": "r²SCAN", "program": "dft", "energy_above_hull_meV_per_atom": 13}, "notes_on_the_results": {"notes": ["By their coarse meshes of k-points, the list's energies can be several meV off.", "The sites' moments are largely cancelled by an opposed spin that is spread over the other atoms and between them.", "This is the lowest state found from eight collinear starts. The list's distances and energies, per Co, are from rougher runs with fewer k-points, on the structure relaxed from parallel spins. With the two compared states relaxed and with the full k-points, the best other state whose large spins aren't parallel lies 11.4 meV per Co higher.", "It isn't a half-metal: the minority spin has a gap of 0.07 eV, but the Fermi level lies 0.10 eV below it."]}}